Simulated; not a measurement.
{"material": "amorphous Al₀.₈Sm₀.₂O₁.₅ on 4H-SiC", "family": "amorphous insulators on GaN and silicon carbide", "design": {"channel": "4H-SiC", "host": "Al", "guest": "Sm", "share": 0.2, "nitrogen": 0}, "what": "one periodic stack of amorphous Al₀.₈Sm₀.₂O₁.₅ and 4H-SiC(0001), with two interfaces", "formula": "Al35Sm9C120H24O78Si120", "method": "Quenched from the melt with the learned potential PET-MAD, and partly relaxed in r²SCAN (our DFT code) with the channel's inner planes held. The barriers use this stack's line-up, HSE06 edges for the channel, and dielectric-dependent PBE0 edges for the vibrating glass. The channel is two mirrored halves, whose backs are capped with hydrogen and face each other across a gap.", "check_against_measurements": {"summary": "Barriers for holes were compared with 18 photoemission values from three groups, mostly of simple oxides on GaN. A change of insulator within one group's values was 0.63 eV off, against 1.03 eV for predicting no change, but among the metal oxides alone it was hardly better than predicting no change. Barriers for electrons failed the same check (1.6 eV off, no better than no change), and oxynitrides, the interface's own dipole and the other properties are unchecked.", "properties": {"barrier for holes": {"bar": "missed, with an error in a change of 0.63 eV, where 0.5 was allowed and predicting no change gives 1.03", "least_change_taken_as_resolved": "0.65 eV"}}, "failed": {"barrier for electrons": "an error in a change of 1.63 eV, against a bar of 0.50 and 1.60 for predicting no change"}}, "known_limit": "Against 12 measured cases on GaN and SiC, ten of this method's conduction edges were within about 0.8 eV, as often high as low. MgO's was about 3 eV too low, and that of an oxide of Al and Ti 1.5 eV too high. So a change in the barrier for electrons between insulators was no better than predicting none. Where our DFT code holds a lanthanide's 4f shell in the core, it uses pslibrary's PAW files with an added f projector. That projector was set by agreement with VASP, so a repeat in VASP isn't wholly independent.", "caveats": ["The learned potential treated Sm as Y. DFT has Sm with its 4f shell in the core, so the edges leave out any 4f levels.", "By our own rule, a cell is partly crystallised if its cations' strongest Bragg peak is over half a perfect crystal's. Glassy ones have 0.15 to 0.4 of it, and some lie between.", "The hybrid's gaps of these glasses can miss those of real films by about 2 eV either way. Silica's is 9.9 eV against a measured 8.9 (Afanas'ev and Stesmans, 2000), and MgO's barriers on GaN are 2.3 eV for holes and 0.1 for electrons, against a measured 1.2 and 2.8 (Supardan and colleagues, 2019)."], "against_photoemission": "This very pair wasn't compared. In the check's Al₂O₃ on 4H-SiC, the insulator's conduction edge over the channel's valence edge is 0.82 eV below one group's measured value, and the barrier for holes is 0.71 eV above one group's measured value. This design may miss by another amount.", "quench_ps": 13.8, "partly_crystallised": false, "strongest_bragg_peak_of_the_cations": 0.253, "barriers_ev": {"electrons": 1.136, "holes": 2.496}, "r2scan_gap_at_one_k_point_ev": 3.117, "largest_force_left_ev_angstrom": 0.098, "structure_from_learned_potential": {"lattice_angstrom": [[9.228, 5.328, 0.0], [-9.228, 5.328, 0.0], [0.0, 0.0, 44.993]], "sites_fractional": [["Si", 0.9999, 0.4977, 0.6081], ["Si", 0.1695, 0.8303, 0.6095], ["Si", 0.9991, 0.0005, 0.6095], ["Si", 0.1685, 0.3315, 0.6074], ["Si", 0.3416, 0.6641, 0.6101], ["Si", 0.3277, 0.1644, 0.6106], ["Si", 0.5057, 0.5027, 0.6092], ["Si", 0.6688, 0.8369, 0.6089], ["Si", 0.4952, 0.9951, 0.6096], ["Si", 0.6624, 0.3305, 0.6105], ["Si", 0.8377, 0.6654, 0.6089], ["Si", 0.8342, 0.1698, 0.6077], ["C", 0.1703, 0.6643, 0.5959], ["C", 0.3312, 0.9994, 0.5956], ["C", 0.1646, 0.164, 0.5946], ["C", 0.3366, 0.4976, 0.595], ["C", 0.5015, 0.8329, 0.5947], ["C", 0.4978, 0.3314, 0.5962], ["C", 0.6718, 0.67, 0.5953], ["C", 0.8344, 0.0018, 0.595], ["C", 0.6639, 0.1653, 0.5961], ["C", 0.8315, 0.496, 0.5952], ["C", 0.0028, 0.8338, 0.5963], ["C", 0.0018, 0.3341, 0.5943], ["Si", 0.1677, 0.6665, 0.5534], ["Si", 0.3326, 0.9999, 0.5535], ["Si", 0.1664, 0.1659, 0.5529], ["Si", 0.3341, 0.4998, 0.5531], ["Si", 0.5, 0.8332, 0.5531], ["Si", 0.4993, 0.3328, 0.5537], ["Si", 0.6675, 0.6674, 0.5532], ["Si", 0.8334, 0.0001, 0.553], ["Si", 0.6657, 0.1665, 0.5535], ["Si", 0.8324, 0.4989, 0.5531], ["Si", 0.0006, 0.8337, 0.5535], ["Si", 0.0003, 0.3336, 0.5526], ["C", 0.1667, 0.5, 0.5392], ["C", 0.3333, 0.8333, 0.5392], ["C", 0.1667, 1.0, 0.5392], ["C", 0.3333, 0.3333, 0.5392], ["C", 0.5, 0.6667, 0.5392], ["C", 0.5, 0.1667, 0.5392], ["C", 0.6667, 0.5, 0.5392], ["C", 0.8333, 0.8333, 0.5392], ["C", 0.6667, 1.0, 0.5392], ["C", 0.8333, 0.3333, 0.5392], ["C", 0.0, 0.6667, 0.5392], ["C", 0.0, 0.1667, 0.5392], ["Si", 0.1667, 0.5, 0.4972], ["Si", 0.3333, 0.8333, 0.4972], ["Si", 0.1667, 1.0, 0.4972], ["Si", 0.3333, 0.3333, 0.4972], ["Si", 0.5, 0.6667, 0.4972], ["Si", 0.5, 0.1667, 0.4972], ["Si", 0.6667, 0.5, 0.4972], ["Si", 0.8333, 0.8333, 0.4972], ["Si", 0.6667, 1.0, 0.4972], ["Si", 0.8333, 0.3333, 0.4972], ["Si", 0.0, 0.6667, 0.4972], ["Si", 0.0, 0.1667, 0.4972], ["C", 0.1667, 0.6667, 0.4831], ["C", 0.3333, 0.0, 0.4831], ["C", 0.1667, 0.1667, 0.4831], ["C", 0.3333, 0.5, 0.4831], ["C", 0.5, 0.8333, 0.4831], ["C", 0.5, 0.3333, 0.4831], ["C", 0.6667, 0.6667, 0.4831], ["C", 0.8333, 0.0, 0.4831], ["C", 0.6667, 0.1667, 0.4831], ["C", 0.8333, 0.5, 0.4831], ["C", 0.0, 0.8333, 0.4831], ["C", 0.0, 0.3333, 0.4831], ["Si", 0.1667, 0.6667, 0.4412], ["Si", 0.3333, 0.0, 0.4412], ["Si", 0.1667, 0.1667, 0.4412], ["Si", 0.3333, 0.5, 0.4412], ["Si", 0.5, 0.8333, 0.4412], ["Si", 0.5, 0.3333, 0.4412], ["Si", 0.6667, 0.6667, 0.4412], ["Si", 0.8333, 0.0, 0.4412], ["Si", 0.6667, 0.1667, 0.4412], ["Si", 0.8333, 0.5, 0.4412], ["Si", 0.0, 0.8333, 0.4412], ["Si", 0.0, 0.3333, 0.4412], ["C", 1.0, 0.5, 0.4273], ["C", 0.1667, 0.8333, 0.4273], ["C", 0.0, 0.0, 0.4273], ["C", 0.1667, 0.3333, 0.4273], ["C", 0.3333, 0.6667, 0.4273], ["C", 0.3333, 0.1667, 0.4273], ["C", 0.5, 0.5, 0.4273], ["C", 0.6667, 0.8333, 0.4273], ["C", 0.5, 1.0, 0.4273], ["C", 0.6667, 0.3333, 0.4273], ["C", 0.8333, 0.6667, 0.4273], ["C", 0.8333, 0.1667, 0.4273], ["Si", 1.0, 0.5, 0.3852], ["Si", 0.1667, 0.8333, 0.3852], ["Si", 0.0, 0.0, 0.3852], ["Si", 0.1667, 0.3333, 0.3852], ["Si", 0.3333, 0.6667, 0.3852], ["Si", 0.3333, 0.1667, 0.3852], ["Si", 0.5, 0.5, 0.3852], ["Si", 0.6667, 0.8333, 0.3852], ["Si", 0.5, 1.0, 0.3852], ["Si", 0.6667, 0.3333, 0.3852], ["Si", 0.8333, 0.6667, 0.3852], ["Si", 0.8333, 0.1667, 0.3852], ["C", 0.1667, 0.6667, 0.3712], ["C", 0.3333, 0.0, 0.3712], ["C", 0.1667, 0.1667, 0.3712], ["C", 0.3333, 0.5, 0.3712], ["C", 0.5, 0.8333, 0.3712], ["C", 0.5, 0.3333, 0.3712], ["C", 0.6667, 0.6667, 0.3712], ["C", 0.8333, 0.0, 0.3712], ["C", 0.6667, 0.1667, 0.3712], ["C", 0.8333, 0.5, 0.3712], ["C", 0.0, 0.8333, 0.3712], ["C", 0.0, 0.3333, 0.3712], ["H", 0.1667, 0.6667, 0.3474], ["H", 0.3333, 0.0, 0.3474], ["H", 0.1667, 0.1667, 0.3474], ["H", 0.3333, 0.5, 0.3474], ["H", 0.5, 0.8333, 0.3474], ["H", 0.5, 0.3333, 0.3474], ["H", 0.6667, 0.6667, 0.3474], ["H", 0.8333, 0.0, 0.3474], ["H", 0.6667, 0.1667, 0.3474], ["H", 0.8333, 0.5, 0.3474], ["H", 0.0, 0.8333, 0.3474], ["H", 0.0, 0.3333, 0.3474], ["Si", 0.9975, 0.5065, 0.9998], ["Si", 0.1666, 0.8401, 0.9999], ["Si", 0.0053, 0.0084, 0.0014], ["Si", 0.1635, 0.3366, 0.9972], ["Si", 0.3349, 0.6716, 0.9987], ["Si", 0.334, 0.1709, 0.0016], ["Si", 0.5018, 0.5082, 1.0], ["Si", 0.6676, 0.8411, 0.001], ["Si", 0.5018, 0.0072, 0.9984], ["Si", 0.6701, 0.3488, 0.0002], ["Si", 0.834, 0.6743, 0.0014], ["Si", 0.8344, 0.1736, 0.9996], ["C", 0.1682, 0.6723, 0.0124], ["C", 0.3337, 0.0032, 0.0141], ["C", 0.1687, 0.1746, 0.0143], ["C", 0.3322, 0.5035, 0.0124], ["C", 0.4995, 0.8385, 0.0135], ["C", 0.5, 0.3402, 0.0139], ["C", 0.6673, 0.6728, 0.0145], ["C", 0.8357, 0.0058, 0.0139], ["C", 0.6676, 0.176, 0.0129], ["C", 0.8351, 0.5089, 0.015], ["C", 0.0009, 0.839, 0.0144], ["C", 0.001, 0.3403, 0.0132], ["Si", 0.1674, 0.6677, 0.0555], ["Si", 0.3335, 0.0, 0.0559], ["Si", 0.1669, 0.1685, 0.0561], ["Si", 0.3327, 0.5002, 0.0553], ["Si", 0.4995, 0.8342, 0.0557], ["Si", 0.5, 0.3346, 0.0561], ["Si", 0.6667, 0.6675, 0.0563], ["Si", 0.8337, 0.001, 0.056], ["Si", 0.6668, 0.1684, 0.0554], ["Si", 0.8336, 0.501, 0.0564], ["Si", 0.0002, 0.8341, 0.0564], ["Si", 0.0004, 0.3346, 0.0554], ["C", 0.1667, 0.5, 0.0698], ["C", 0.3333, 0.8333, 0.0698], ["C", 0.1667, 1.0, 0.0698], ["C", 0.3333, 0.3333, 0.0698], ["C", 0.5, 0.6667, 0.0698], ["C", 0.5, 0.1667, 0.0698], ["C", 0.6667, 0.5, 0.0698], ["C", 0.8333, 0.8333, 0.0698], ["C", 0.6667, 1.0, 0.0698], ["C", 0.8333, 0.3333, 0.0698], ["C", 0.0, 0.6667, 0.0698], ["C", 0.0, 0.1667, 0.0698], ["Si", 0.1667, 0.5, 0.1119], ["Si", 0.3333, 0.8333, 0.1119], ["Si", 0.1667, 1.0, 0.1119], ["Si", 0.3333, 0.3333, 0.1119], ["Si", 0.5, 0.6667, 0.1119], ["Si", 0.5, 0.1667, 0.1119], ["Si", 0.6667, 0.5, 0.1119], ["Si", 0.8333, 0.8333, 0.1119], ["Si", 0.6667, 1.0, 0.1119], ["Si", 0.8333, 0.3333, 0.1119], ["Si", 0.0, 0.6667, 0.1119], ["Si", 0.0, 0.1667, 0.1119], ["C", 0.1667, 0.6667, 0.1259], ["C", 0.3333, 0.0, 0.1259], ["C", 0.1667, 0.1667, 0.1259], ["C", 0.3333, 0.5, 0.1259], ["C", 0.5, 0.8333, 0.1259], ["C", 0.5, 0.3333, 0.1259], ["C", 0.6667, 0.6667, 0.1259], ["C", 0.8333, 0.0, 0.1259], ["C", 0.6667, 0.1667, 0.1259], ["C", 0.8333, 0.5, 0.1259], ["C", 0.0, 0.8333, 0.1259], ["C", 0.0, 0.3333, 0.1259], ["Si", 0.1667, 0.6667, 0.1679], ["Si", 0.3333, 0.0, 0.1679], ["Si", 0.1667, 0.1667, 0.1679], ["Si", 0.3333, 0.5, 0.1679], ["Si", 0.5, 0.8333, 0.1679], ["Si", 0.5, 0.3333, 0.1679], ["Si", 0.6667, 0.6667, 0.1679], ["Si", 0.8333, 0.0, 0.1679], ["Si", 0.6667, 0.1667, 0.1679], ["Si", 0.8333, 0.5, 0.1679], ["Si", 0.0, 0.8333, 0.1679], ["Si", 0.0, 0.3333, 0.1679], ["C", 1.0, 0.5, 0.1818], ["C", 0.1667, 0.8333, 0.1818], ["C", 0.0, 0.0, 0.1818], ["C", 0.1667, 0.3333, 0.1818], ["C", 0.3333, 0.6667, 0.1818], ["C", 0.3333, 0.1667, 0.1818], ["C", 0.5, 0.5, 0.1818], ["C", 0.6667, 0.8333, 0.1818], ["C", 0.5, 1.0, 0.1818], ["C", 0.6667, 0.3333, 0.1818], ["C", 0.8333, 0.6667, 0.1818], ["C", 0.8333, 0.1667, 0.1818], ["Si", 1.0, 0.5, 0.2238], ["Si", 0.1667, 0.8333, 0.2238], ["Si", 0.0, 0.0, 0.2238], ["Si", 0.1667, 0.3333, 0.2238], ["Si", 0.3333, 0.6667, 0.2238], ["Si", 0.3333, 0.1667, 0.2238], ["Si", 0.5, 0.5, 0.2238], ["Si", 0.6667, 0.8333, 0.2238], ["Si", 0.5, 1.0, 0.2238], ["Si", 0.6667, 0.3333, 0.2238], ["Si", 0.8333, 0.6667, 0.2238], ["Si", 0.8333, 0.1667, 0.2238], ["C", 0.1667, 0.6667, 0.2379], ["C", 0.3333, 0.0, 0.2379], ["C", 0.1667, 0.1667, 0.2379], ["C", 0.3333, 0.5, 0.2379], ["C", 0.5, 0.8333, 0.2379], ["C", 0.5, 0.3333, 0.2379], ["C", 0.6667, 0.6667, 0.2379], ["C", 0.8333, 0.0, 0.2379], ["C", 0.6667, 0.1667, 0.2379], ["C", 0.8333, 0.5, 0.2379], ["C", 0.0, 0.8333, 0.2379], ["C", 0.0, 0.3333, 0.2379], ["H", 0.1667, 0.6667, 0.2616], ["H", 0.3333, 0.0, 0.2616], ["H", 0.1667, 0.1667, 0.2616], ["H", 0.3333, 0.5, 0.2616], ["H", 0.5, 0.8333, 0.2616], ["H", 0.5, 0.3333, 0.2616], ["H", 0.6667, 0.6667, 0.2616], ["H", 0.8333, 0.0, 0.2616], ["H", 0.6667, 0.1667, 0.2616], ["H", 0.8333, 0.5, 0.2616], ["H", 0.0, 0.8333, 0.2616], ["H", 0.0, 0.3333, 0.2616], ["O", 0.4245, 0.353, 0.8582], ["O", 0.0241, 0.0158, 0.9646], ["O", 0.6806, 0.6756, 0.6884], ["O", 0.1661, 0.8077, 0.6465], ["Sm", 0.9176, 0.0897, 0.7303], ["O", 0.0524, 0.9051, 0.9164], ["Al", 0.0286, 0.874, 0.7701], ["Al", 0.003, 0.6419, 0.6677], ["O", 0.6735, 0.6914, 0.9186], ["O", 0.4736, 0.8486, 0.8603], ["O", 0.5023, 0.0159, 0.9627], ["O", 0.8473, 0.1807, 0.6444], ["O", 0.8163, 0.4865, 0.8505], ["O", 0.9183, 0.8956, 0.7443], ["Al", 0.1429, 0.3536, 0.9223], ["O", 0.4561, 0.7302, 0.9113], ["Al", 0.6814, 0.523, 0.6691], ["Al", 0.157, 0.1714, 0.6673], ["O", 0.5424, 0.3713, 0.6939], ["O", 0.4273, 0.795, 0.6929], ["O", 0.3999, 0.535, 0.8088], ["O", 0.1835, 0.0466, 0.7764], ["O", 0.3094, 0.2626, 0.8061], ["Al", 0.5047, 0.4935, 0.7835], ["Sm", 0.4287, 0.7341, 0.7747], ["O", 0.538, 0.9564, 0.7478], ["O", 0.6825, 0.9838, 0.9028], ["Al", 0.8932, 0.6327, 0.8742], ["Al", 0.636, 0.0734, 0.7776], ["Sm", 0.6088, 0.3092, 0.8409], ["O", 0.6309, 0.4599, 0.8025], ["O", 0.0395, 0.7216, 0.7596], ["O", 0.1247, 0.4734, 0.691], ["Al", 0.5423, 0.2121, 0.6796], ["O", 0.4086, 0.5397, 0.6988], ["O", 0.6711, 0.3856, 0.9643], ["Al", 0.5255, 0.6756, 0.669], ["O", 0.986, 0.5218, 0.9641], ["O", 0.5355, 0.5286, 0.6453], ["Al", 0.0917, 0.6359, 0.733], ["Sm", 0.0371, 0.6486, 0.815], ["O", 0.8386, 0.1671, 0.964], ["O", 0.7198, 0.4526, 0.7464], ["O", 0.111, 0.505, 0.9169], ["O", 0.1493, 0.8481, 0.9628], ["O", 0.1284, 0.0228, 0.8442], ["O", 0.2344, 0.2141, 0.703], ["Al", 0.3273, 0.8719, 0.6727], ["O", 0.3016, 0.1474, 0.9106], ["O", 0.3481, 0.6687, 0.9615], ["O", 0.6641, 0.8422, 0.9643], ["O", 0.586, 0.6556, 0.7623], ["Al", 0.181, 0.0406, 0.9424], ["O", 0.4244, 0.0349, 0.6951], ["Al", 0.2751, 0.6709, 0.925], ["O", 0.9124, 0.4361, 0.7922], ["Al", 0.3975, 0.3375, 0.8972], ["Al", 0.6707, 0.538, 0.9394], ["O", 0.3771, 0.0386, 0.8323], ["O", 0.2949, 0.8349, 0.9108], ["O", 0.6488, 0.3344, 0.6474], ["Al", 0.2898, 0.6065, 0.7039], ["O", 0.0006, 0.2006, 0.9029], ["O", 0.1578, 0.3196, 0.6441], ["O", 0.8333, 0.6783, 0.9638], ["Al", 0.3927, 0.3735, 0.7113], ["O", 0.7775, 0.2937, 0.9177], ["Sm", 0.8554, 0.0224, 0.9358], ["O", 0.8514, 0.6504, 0.6453], ["O", 0.6869, 0.2192, 0.7027], ["O", 0.8658, 0.9969, 0.852], ["O", 0.5232, 0.5356, 0.9631], ["O", 0.3034, 0.1614, 0.6467], ["O", 0.9873, 0.1707, 0.6854], ["O", 0.959, 0.8142, 0.8063], ["O", 0.3306, 0.1608, 0.9652], ["O", 0.1364, 0.728, 0.6974], ["Al", 0.2315, 0.2377, 0.7696], ["O", 0.1518, 0.3265, 0.9611], ["Al", 0.7299, 0.3966, 0.782], ["Sm", 0.2283, 0.9539, 0.8794], ["O", 0.3713, 0.6622, 0.6453], ["Al", 0.0244, 0.3423, 0.6655], ["Al", 0.5338, 0.6907, 0.9426], ["O", 0.0885, 0.2715, 0.763], ["Al", 0.9642, 0.1899, 0.861], ["O", 0.8222, 0.7428, 0.8628], ["Al", 0.9282, 0.4538, 0.9283], ["Al", 0.562, 0.988, 0.7093], ["Al", 0.3045, 0.3821, 0.8337], ["Al", 0.7911, 0.3929, 0.7178], ["O", 0.4736, 0.9842, 0.6452], ["O", 0.2538, 0.6357, 0.7416], ["O", 0.6778, 0.8519, 0.6459], ["Al", 0.8247, 0.0215, 0.665], ["O", 0.3939, 0.369, 0.7523], ["O", 0.2721, 0.7535, 0.8083], ["Sm", 0.6556, 0.7932, 0.8748], ["O", 0.1274, 0.3174, 0.8446], ["O", 0.5641, 0.9321, 0.8036], ["O", 0.8422, 0.5404, 0.6927], ["Sm", 0.5301, 0.1961, 0.9353], ["Al", 0.2524, 0.0804, 0.815], ["Al", 0.4795, 0.9047, 0.8974], ["O", 0.6233, 0.2168, 0.7941], ["O", 0.8134, 0.2187, 0.8577], ["Al", 0.9888, 0.7519, 0.9399], ["O", 0.315, 0.4293, 0.9089], ["O", 0.9918, 0.013, 0.6466], ["Al", 0.943, 0.8934, 0.8401], ["O", 0.7251, 0.9828, 0.6993], ["O", 0.0722, 0.7389, 0.8607], ["O", 0.9597, 0.4402, 0.7355], ["O", 0.9005, 0.5998, 0.9142], ["O", 0.5709, 0.4006, 0.9124], ["Al", 0.4205, 0.8959, 0.8276], ["Sm", 0.7505, 0.6721, 0.7321], ["Al", 0.7233, 0.1628, 0.8903], ["O", 0.5284, 0.0963, 0.8904], ["O", 0.9959, 0.4886, 0.6452], ["O", 0.8126, 0.1664, 0.7624], ["Al", 0.9657, 0.3408, 0.7674]]}, "structure_after_r2scan": {"lattice_angstrom": [[9.228, 5.328, 0.0], [-9.228, 5.328, 0.0], [0.0, 0.0, 44.993]], "sites_fractional": [["Si", 0.9977, 0.4939, 0.6075], ["Si", 0.1682, 0.8265, 0.6109], ["Si", 0.9973, 0.9969, 0.6093], ["Si", 0.1666, 0.3293, 0.6075], ["Si", 0.3427, 0.6621, 0.6108], ["Si", 0.3266, 0.1617, 0.6102], ["Si", 0.5025, 0.4962, 0.6078], ["Si", 0.6671, 0.8328, 0.6088], ["Si", 0.5003, 0.0035, 0.6106], ["Si", 0.6624, 0.3287, 0.609], ["Si", 0.835, 0.6609, 0.6092], ["Si", 0.832, 0.1667, 0.6069], ["C", 0.17, 0.6618, 0.5966], ["C", 0.3303, 0.9963, 0.5963], ["C", 0.1634, 0.162, 0.5947], ["C", 0.3345, 0.4951, 0.5948], ["C", 0.5008, 0.8346, 0.596], ["C", 0.4961, 0.3272, 0.5951], ["C", 0.6695, 0.6661, 0.5952], ["C", 0.8328, 0.9984, 0.5948], ["C", 0.6659, 0.1659, 0.5946], ["C", 0.8313, 0.4951, 0.5945], ["C", 0.0015, 0.8303, 0.5968], ["C", 0.0008, 0.3311, 0.594], ["Si", 0.1681, 0.6662, 0.5538], ["Si", 0.3324, 0.999, 0.5539], ["Si", 0.1662, 0.1656, 0.553], ["Si", 0.3334, 0.4991, 0.553], ["Si", 0.4998, 0.8339, 0.5538], ["Si", 0.4988, 0.3317, 0.5532], ["Si", 0.6675, 0.6668, 0.5532], ["Si", 0.8331, 0.9995, 0.5529], ["Si", 0.666, 0.1665, 0.553], ["Si", 0.8324, 0.4988, 0.5529], ["Si", 0.0005, 0.833, 0.5538], ["Si", 0.0002, 0.3331, 0.5525], ["C", 0.1667, 0.5, 0.5392], ["C", 0.3333, 0.8333, 0.5392], ["C", 0.1667, 1.0, 0.5392], ["C", 0.3333, 0.3333, 0.5392], ["C", 0.5, 0.6667, 0.5392], ["C", 0.5, 0.1667, 0.5392], ["C", 0.6667, 0.5, 0.5392], ["C", 0.8333, 0.8333, 0.5392], ["C", 0.6667, 1.0, 0.5392], ["C", 0.8333, 0.3333, 0.5392], ["C", 0.0, 0.6667, 0.5392], ["C", 0.0, 0.1667, 0.5392], ["Si", 0.1667, 0.5, 0.4972], ["Si", 0.3333, 0.8333, 0.4972], ["Si", 0.1667, 1.0, 0.4972], ["Si", 0.3333, 0.3333, 0.4972], ["Si", 0.5, 0.6667, 0.4972], ["Si", 0.5, 0.1667, 0.4972], ["Si", 0.6667, 0.5, 0.4972], ["Si", 0.8333, 0.8333, 0.4972], ["Si", 0.6667, 1.0, 0.4972], ["Si", 0.8333, 0.3333, 0.4972], ["Si", 0.0, 0.6667, 0.4972], ["Si", 0.0, 0.1667, 0.4972], ["C", 0.1667, 0.6667, 0.4831], ["C", 0.3333, 0.0, 0.4831], ["C", 0.1667, 0.1667, 0.4831], ["C", 0.3333, 0.5, 0.4831], ["C", 0.5, 0.8333, 0.4831], ["C", 0.5, 0.3333, 0.4831], ["C", 0.6667, 0.6667, 0.4831], ["C", 0.8333, 0.0, 0.4831], ["C", 0.6667, 0.1667, 0.4831], ["C", 0.8333, 0.5, 0.4831], ["C", 0.0, 0.8333, 0.4831], ["C", 0.0, 0.3333, 0.4831], ["Si", 0.1667, 0.6667, 0.4412], ["Si", 0.3333, 0.0, 0.4412], ["Si", 0.1667, 0.1667, 0.4412], ["Si", 0.3333, 0.5, 0.4412], ["Si", 0.5, 0.8333, 0.4412], ["Si", 0.5, 0.3333, 0.4412], ["Si", 0.6667, 0.6667, 0.4412], ["Si", 0.8333, 0.0, 0.4412], ["Si", 0.6667, 0.1667, 0.4412], ["Si", 0.8333, 0.5, 0.4412], ["Si", 0.0, 0.8333, 0.4412], ["Si", 0.0, 0.3333, 0.4412], ["C", 1.0, 0.5, 0.4273], ["C", 0.1667, 0.8333, 0.4273], ["C", 0.0, 0.0, 0.4273], ["C", 0.1667, 0.3333, 0.4273], ["C", 0.3333, 0.6667, 0.4273], ["C", 0.3333, 0.1667, 0.4273], ["C", 0.5, 0.5, 0.4273], ["C", 0.6667, 0.8333, 0.4273], ["C", 0.5, 1.0, 0.4273], ["C", 0.6667, 0.3333, 0.4273], ["C", 0.8333, 0.6667, 0.4273], ["C", 0.8333, 0.1667, 0.4273], ["Si", 1.0, 0.5, 0.3852], ["Si", 0.1667, 0.8333, 0.3852], ["Si", 0.0, 0.0, 0.3852], ["Si", 0.1667, 0.3333, 0.3852], ["Si", 0.3333, 0.6667, 0.3852], ["Si", 0.3333, 0.1667, 0.3852], ["Si", 0.5, 0.5, 0.3852], ["Si", 0.6667, 0.8333, 0.3852], ["Si", 0.5, 1.0, 0.3852], ["Si", 0.6667, 0.3333, 0.3852], ["Si", 0.8333, 0.6667, 0.3852], ["Si", 0.8333, 0.1667, 0.3852], ["C", 0.1667, 0.6667, 0.3712], ["C", 0.3333, 0.0, 0.3712], ["C", 0.1667, 0.1667, 0.3712], ["C", 0.3333, 0.5, 0.3712], ["C", 0.5, 0.8333, 0.3712], ["C", 0.5, 0.3333, 0.3712], ["C", 0.6667, 0.6667, 0.3712], ["C", 0.8333, 0.0, 0.3712], ["C", 0.6667, 0.1667, 0.3712], ["C", 0.8333, 0.5, 0.3712], ["C", 0.0, 0.8333, 0.3712], ["C", 0.0, 0.3333, 0.3712], ["H", 0.1667, 0.6667, 0.3474], ["H", 0.3333, 0.0, 0.3474], ["H", 0.1667, 0.1667, 0.3474], ["H", 0.3333, 0.5, 0.3474], ["H", 0.5, 0.8333, 0.3474], ["H", 0.5, 0.3333, 0.3474], ["H", 0.6667, 0.6667, 0.3474], ["H", 0.8333, 0.0, 0.3474], ["H", 0.6667, 0.1667, 0.3474], ["H", 0.8333, 0.5, 0.3474], ["H", 0.0, 0.8333, 0.3474], ["H", 0.0, 0.3333, 0.3474], ["Si", 0.9978, 0.5062, 0.9995], ["Si", 0.1671, 0.8379, 0.001], ["Si", 0.0056, 0.006, 0.0019], ["Si", 0.1632, 0.3334, 0.9968], ["Si", 0.3341, 0.6674, 0.9992], ["Si", 0.3327, 0.1674, 0.0019], ["Si", 0.5009, 0.5041, 0.0002], ["Si", 0.665, 0.8362, 0.0015], ["Si", 0.4993, 0.0009, 0.9991], ["Si", 0.6705, 0.3454, 0.0], ["Si", 0.8327, 0.6718, 0.0018], ["Si", 0.8339, 0.1659, 0.9976], ["C", 0.1681, 0.6697, 0.0127], ["C", 0.3335, 0.0009, 0.0148], ["C", 0.1686, 0.173, 0.0146], ["C", 0.3317, 0.4999, 0.0125], ["C", 0.498, 0.8343, 0.0142], ["C", 0.5002, 0.337, 0.0138], ["C", 0.666, 0.6692, 0.0147], ["C", 0.8346, 0.0014, 0.014], ["C", 0.6682, 0.1722, 0.012], ["C", 0.8349, 0.5063, 0.0149], ["C", 0.0004, 0.8361, 0.0149], ["C", 0.999, 0.3373, 0.0119], ["Si", 0.1673, 0.6671, 0.0555], ["Si", 0.3333, 0.9996, 0.0562], ["Si", 0.167, 0.1685, 0.0561], ["Si", 0.3326, 0.4993, 0.0552], ["Si", 0.4991, 0.8333, 0.0559], ["Si", 0.4999, 0.334, 0.0559], ["Si", 0.6664, 0.6669, 0.0564], ["Si", 0.8335, 0.0003, 0.0559], ["Si", 0.6672, 0.1679, 0.0549], ["Si", 0.8335, 0.5005, 0.0564], ["Si", 0.9999, 0.8336, 0.0565], ["Si", 0.9997, 0.3339, 0.0548], ["C", 0.1667, 0.5, 0.0698], ["C", 0.3333, 0.8333, 0.0698], ["C", 0.1667, 1.0, 0.0698], ["C", 0.3333, 0.3333, 0.0698], ["C", 0.5, 0.6667, 0.0698], ["C", 0.5, 0.1667, 0.0698], ["C", 0.6667, 0.5, 0.0698], ["C", 0.8333, 0.8333, 0.0698], ["C", 0.6667, 1.0, 0.0698], ["C", 0.8333, 0.3333, 0.0698], ["C", 0.0, 0.6667, 0.0698], ["C", 0.0, 0.1667, 0.0698], ["Si", 0.1667, 0.5, 0.1119], ["Si", 0.3333, 0.8333, 0.1119], ["Si", 0.1667, 1.0, 0.1119], ["Si", 0.3333, 0.3333, 0.1119], ["Si", 0.5, 0.6667, 0.1119], ["Si", 0.5, 0.1667, 0.1119], ["Si", 0.6667, 0.5, 0.1119], ["Si", 0.8333, 0.8333, 0.1119], ["Si", 0.6667, 1.0, 0.1119], ["Si", 0.8333, 0.3333, 0.1119], ["Si", 0.0, 0.6667, 0.1119], ["Si", 0.0, 0.1667, 0.1119], ["C", 0.1667, 0.6667, 0.1259], ["C", 0.3333, 0.0, 0.1259], ["C", 0.1667, 0.1667, 0.1259], ["C", 0.3333, 0.5, 0.1259], ["C", 0.5, 0.8333, 0.1259], ["C", 0.5, 0.3333, 0.1259], ["C", 0.6667, 0.6667, 0.1259], ["C", 0.8333, 0.0, 0.1259], ["C", 0.6667, 0.1667, 0.1259], ["C", 0.8333, 0.5, 0.1259], ["C", 0.0, 0.8333, 0.1259], ["C", 0.0, 0.3333, 0.1259], ["Si", 0.1667, 0.6667, 0.1679], ["Si", 0.3333, 0.0, 0.1679], ["Si", 0.1667, 0.1667, 0.1679], ["Si", 0.3333, 0.5, 0.1679], ["Si", 0.5, 0.8333, 0.1679], ["Si", 0.5, 0.3333, 0.1679], ["Si", 0.6667, 0.6667, 0.1679], ["Si", 0.8333, 0.0, 0.1679], ["Si", 0.6667, 0.1667, 0.1679], ["Si", 0.8333, 0.5, 0.1679], ["Si", 0.0, 0.8333, 0.1679], ["Si", 0.0, 0.3333, 0.1679], ["C", 1.0, 0.5, 0.1818], ["C", 0.1667, 0.8333, 0.1818], ["C", 0.0, 0.0, 0.1818], ["C", 0.1667, 0.3333, 0.1818], ["C", 0.3333, 0.6667, 0.1818], ["C", 0.3333, 0.1667, 0.1818], ["C", 0.5, 0.5, 0.1818], ["C", 0.6667, 0.8333, 0.1818], ["C", 0.5, 1.0, 0.1818], ["C", 0.6667, 0.3333, 0.1818], ["C", 0.8333, 0.6667, 0.1818], ["C", 0.8333, 0.1667, 0.1818], ["Si", 1.0, 0.5, 0.2238], ["Si", 0.1667, 0.8333, 0.2238], ["Si", 0.0, 0.0, 0.2238], ["Si", 0.1667, 0.3333, 0.2238], ["Si", 0.3333, 0.6667, 0.2238], ["Si", 0.3333, 0.1667, 0.2238], ["Si", 0.5, 0.5, 0.2238], ["Si", 0.6667, 0.8333, 0.2238], ["Si", 0.5, 1.0, 0.2238], ["Si", 0.6667, 0.3333, 0.2238], ["Si", 0.8333, 0.6667, 0.2238], ["Si", 0.8333, 0.1667, 0.2238], ["C", 0.1667, 0.6667, 0.2379], ["C", 0.3333, 0.0, 0.2379], ["C", 0.1667, 0.1667, 0.2379], ["C", 0.3333, 0.5, 0.2379], ["C", 0.5, 0.8333, 0.2379], ["C", 0.5, 0.3333, 0.2379], ["C", 0.6667, 0.6667, 0.2379], ["C", 0.8333, 0.0, 0.2379], ["C", 0.6667, 0.1667, 0.2379], ["C", 0.8333, 0.5, 0.2379], ["C", 0.0, 0.8333, 0.2379], ["C", 0.0, 0.3333, 0.2379], ["H", 0.1667, 0.6667, 0.2616], ["H", 0.3333, 0.0, 0.2616], ["H", 0.1667, 0.1667, 0.2616], ["H", 0.3333, 0.5, 0.2616], ["H", 0.5, 0.8333, 0.2616], ["H", 0.5, 0.3333, 0.2616], ["H", 0.6667, 0.6667, 0.2616], ["H", 0.8333, 0.0, 0.2616], ["H", 0.6667, 0.1667, 0.2616], ["H", 0.8333, 0.5, 0.2616], ["H", 0.0, 0.8333, 0.2616], ["H", 0.0, 0.3333, 0.2616], ["O", 0.405, 0.311, 0.8582], ["O", 0.0289, 0.0137, 0.9656], ["O", 0.6678, 0.6439, 0.6876], ["O", 0.158, 0.7981, 0.6479], ["Sm", 0.904, 0.0557, 0.7295], ["O", 0.0411, 0.885, 0.9185], ["Al", 0.0152, 0.8359, 0.7689], ["Al", 0.9755, 0.6135, 0.6676], ["O", 0.6746, 0.6902, 0.9194], ["O", 0.4485, 0.8226, 0.8607], ["O", 0.4936, 0.9975, 0.9635], ["O", 0.8401, 0.1738, 0.6436], ["O", 0.8126, 0.4635, 0.852], ["O", 0.9069, 0.8602, 0.7434], ["Al", 0.1267, 0.3299, 0.9217], ["O", 0.4434, 0.7049, 0.9113], ["Al", 0.6625, 0.4875, 0.6679], ["Al", 0.1477, 0.1612, 0.6662], ["O", 0.5202, 0.3363, 0.6913], ["O", 0.3849, 0.7748, 0.6946], ["O", 0.3901, 0.5013, 0.81], ["O", 0.1686, 0.0125, 0.7748], ["O", 0.2971, 0.2313, 0.8045], ["Al", 0.4903, 0.4557, 0.7843], ["Sm", 0.4087, 0.6935, 0.7737], ["O", 0.5163, 0.927, 0.7466], ["O", 0.6673, 0.9582, 0.9024], ["Al", 0.8835, 0.6114, 0.8753], ["Al", 0.6148, 0.0332, 0.7773], ["Sm", 0.6045, 0.2685, 0.8425], ["O", 0.6201, 0.425, 0.8023], ["O", 0.0044, 0.6708, 0.7583], ["O", 0.1058, 0.4705, 0.6903], ["Al", 0.509, 0.1693, 0.673], ["O", 0.3953, 0.5162, 0.698], ["O", 0.6762, 0.3824, 0.9639], ["Al", 0.5215, 0.6472, 0.6674], ["O", 0.989, 0.5334, 0.9633], ["O", 0.5263, 0.5081, 0.644], ["Al", 0.0569, 0.5827, 0.7309], ["Sm", 0.0136, 0.6072, 0.816], ["O", 0.8394, 0.1458, 0.9623], ["O", 0.6886, 0.3975, 0.7452], ["O", 0.0984, 0.4847, 0.9175], ["O", 0.1508, 0.8446, 0.9639], ["O", 0.1145, 0.999, 0.8423], ["O", 0.2139, 0.193, 0.7027], ["Al", 0.2648, 0.8385, 0.6822], ["O", 0.2928, 0.1295, 0.9119], ["O", 0.3441, 0.6583, 0.9621], ["O", 0.6544, 0.8299, 0.9651], ["O", 0.5724, 0.6171, 0.763], ["Al", 0.1774, 0.022, 0.9439], ["O", 0.3853, 0.0109, 0.6956], ["Al", 0.2651, 0.6488, 0.9257], ["O", 0.8865, 0.3906, 0.7918], ["Al", 0.3854, 0.3164, 0.8971], ["Al", 0.6708, 0.532, 0.9388], ["O", 0.3579, 0.0024, 0.8306], ["O", 0.2867, 0.8152, 0.9126], ["O", 0.6457, 0.3289, 0.6455], ["Al", 0.2784, 0.5839, 0.7034], ["O", 0.9834, 0.1774, 0.9016], ["O", 0.1513, 0.3143, 0.6444], ["O", 0.8316, 0.6762, 0.9644], ["Al", 0.3797, 0.3458, 0.7107], ["O", 0.7724, 0.2788, 0.9172], ["Sm", 0.8495, 0.9753, 0.9333], ["O", 0.8417, 0.6363, 0.6456], ["O", 0.6506, 0.1741, 0.6995], ["O", 0.8508, 0.9698, 0.851], ["O", 0.5215, 0.5271, 0.9631], ["O", 0.3039, 0.1581, 0.6466], ["O", 0.9718, 0.1611, 0.6848], ["O", 0.9468, 0.7855, 0.8055], ["O", 0.3278, 0.1523, 0.9659], ["O", 0.0919, 0.7074, 0.6992], ["Al", 0.2168, 0.205, 0.7683], ["O", 0.1534, 0.324, 0.9608], ["Al", 0.706, 0.3517, 0.781], ["Sm", 0.2246, 0.9379, 0.8785], ["O", 0.3779, 0.6522, 0.6455], ["Al", 0.0113, 0.3305, 0.665], ["Al", 0.5279, 0.6802, 0.9432], ["O", 0.0736, 0.2404, 0.7634], ["Al", 0.9492, 0.1629, 0.8596], ["O", 0.8136, 0.7192, 0.8622], ["Al", 0.9185, 0.4385, 0.9292], ["Al", 0.5373, 0.9679, 0.708], ["Al", 0.2895, 0.3448, 0.8334], ["Al", 0.7575, 0.3422, 0.7159], ["O", 0.5029, 0.0308, 0.6459], ["O", 0.2247, 0.5972, 0.7406], ["O", 0.6774, 0.8409, 0.6457], ["Al", 0.8087, 0.0128, 0.6647], ["O", 0.3788, 0.3389, 0.7515], ["O", 0.2538, 0.7145, 0.808], ["Sm", 0.6328, 0.7611, 0.8719], ["O", 0.111, 0.2843, 0.8427], ["O", 0.5458, 0.8929, 0.8036], ["O", 0.8185, 0.4966, 0.6919], ["Sm", 0.5261, 0.1824, 0.9357], ["Al", 0.2381, 0.0482, 0.813], ["Al", 0.4681, 0.8827, 0.8977], ["O", 0.6009, 0.1744, 0.7939], ["O", 0.796, 0.1902, 0.8573], ["Al", 0.9894, 0.73, 0.9419], ["O", 0.2941, 0.4033, 0.9059], ["O", 0.9902, 0.0086, 0.6463], ["Al", 0.9307, 0.868, 0.8388], ["O", 0.7025, 0.9566, 0.6982], ["O", 0.0622, 0.7149, 0.8625], ["O", 0.9266, 0.3856, 0.7341], ["O", 0.8839, 0.5808, 0.9155], ["O", 0.5614, 0.3947, 0.9123], ["Al", 0.3993, 0.8597, 0.8266], ["Sm", 0.7401, 0.631, 0.7322], ["Al", 0.72, 0.1399, 0.8916], ["O", 0.5223, 0.0779, 0.8897], ["O", 0.9855, 0.4762, 0.6443], ["O", 0.7935, 0.1213, 0.7638], ["Al", 0.942, 0.298, 0.7675]]}, "definitions": "The barrier for holes is the channel's valence edge less the insulator's, and that for electrons is the insulator's conduction edge less the channel's. By our own rule, the glass's valence edge passes over one filled level for every 20 anions, which in oxides usually puts it 0.2 to 0.7 eV under the highest, and with nitrogen can put it further. Its conduction edge passes over up to as many empty levels that are spread over fewer than ten atoms.", "run_times": ["r²SCAN and HSE06 on the channel's crystal in our DFT code (8 atoms): 8 s on 16 vCPUs (Intel Xeon).", "melt, quench and vibrations of the glass with PET-MAD, 6 runs (115 atoms): 1,378 to 2,561 s each on 4 vCPUs (AMD EPYC).", "r²SCAN relaxation of the glass in our DFT code, 6 runs (115 atoms): 91 to 213 s each on 16 vCPUs (AMD EPYC, Intel Xeon).", "levels of the glass in our DFT code, once with HSE06 and twice with dielectric-dependent PBE0, 6 runs (115 atoms): 148 to 347 s each on 16 vCPUs (AMD EPYC, Intel Xeon).", "melt and quench of the insulator on the channel with PET-MAD, 10 runs (290 atoms): 529 to 1,495 s each on 16 vCPUs (AMD EPYC, Intel Xeon).", "r²SCAN relaxation of the stack in our DFT code, 10 runs (386 atoms): 174 to 609 s each on 16 vCPUs (Intel Xeon)."]}